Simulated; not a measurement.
{"formula": "Ca2AgIn8", "space_group": "P4/mmm", "property": "Bader charges", "method": {"name": "r²SCAN, with Bader's analysis of the density", "program": "our DFT code", "known_error": "In our tests on over 100 crystals, our DFT code's and VASP's mean charges of an element differed by 0.01 e in the median, and by about 0.3 e at most, in perchlorates, where our DFT code's match a calculation with all the electrons."}, "notes": ["Sites are numbered by element in the order of the structure's list, and are given only where an element's atoms differ by 0.05 e or more.", "A Bader charge is not an oxidation state: in a salt it's usually smaller, and in an alloy it also counts how the atoms share the space.", "Our own script averages the atoms' charges, and gives any maximum of the density on a bond between two like atoms of a non-metal or metalloid to those atoms.", "Electrons between the atoms, as in an electride, count as an atom's unless the density has a maximum there."], "structure": {"cell": {"a": 4.778, "c": 12.192}, "sites": [["Ca", "2g", 0, 0, 0.3136], ["Ag", "1a", 0, 0, 0], ["In", "2e", 0, 0.5, 0.5], ["In", "2h", 0.5, 0.5, 0.3073], ["In", "4i", 0, 0.5, 0.1304]], "relaxed_in": "r²SCAN", "starting_structure": "a calculated one from the Alexandria database"}, "values": {"mean_charges_e": {"Ca": 1.3, "Ag": -0.56, "In": -0.25}, "charges_of_unlike_sites_e": {"In1": -0.43, "In2": -0.42, "In3": -0.09}, "mean_basin_volumes_Å3": {"Ca": 14.5, "Ag": 22.0, "In": 28.4}}, "ground_state": {"method": "r²SCAN", "program": "our DFT code", "energy_above_hull_meV_per_atom": 24, "magnetic_order": "none"}, "run_times": {"this_property": ["Our DFT code, r²SCAN single point with Bader charges (11 atoms, 324 k-points): 31 s on 4 vCPUs (AMD EPYC)."]}}